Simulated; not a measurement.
{"formula": "Sc6NiCu", "space_group": "I4/mmm", "property": "altermagnetism and spin splitting", "method": {"name": "r²SCAN", "program": "dft", "known_error": "Its classing of a given order agreed with a second analysis for all 137 antiferromagnets in our tests, so it is as sure as the calculated order and structure."}, "notes": ["The remaining notes are on the crystal's structure and ground state.", "r²SCAN can give a metal moments that are too large, or that the real one lacks, and can choose the wrong order."], "caution": "The crystal's structure or ground state is in some doubt; see the notes after the results.", "structure": {"cell": {"a": 4.565, "c": 15.983}, "sites": [["Sc", "4e", 0, 0, 0.2498], ["Sc", "8g", 0, 0.5, 0.0971], ["Ni", "2a", 0, 0, 0], ["Cu", "2b", 0, 0, 0.5]], "relaxed_in": "r²SCAN", "starting_structure": "a calculated one from the Alexandria database"}, "values": {"is_altermagnet": false, "largest_spin_moment_within_a_sphere_μB": 0.63}, "ground_state": {"method": "r²SCAN", "program": "dft", "energy_above_hull_meV_per_atom": 68, "magnetic_order": "antiferromagnetic", "kind_of_order_is_decided_in_this_method": false}, "notes_on_the_results": {"notes": ["In the calculated order, spins are parallel out to 7.22 Å, and opposed in all of the Sc1–Sc1 pairs at 7.99 Å and in all at 8.62 Å. That leaves out the Sc atoms with smaller moments. An element's sites are numbered as they come in the structure. The real crystal's pattern can be another.", "It isn't an altermagnet, since a translation takes one spin's atoms to the other's, which makes the two spins' bands the same at every k-point. None of the orders that were searched is one.", "The remaining notes are on the crystal's structure and ground state.", "The magnetic order is undecided, since the lowest states are too close to rank with confidence."]}}